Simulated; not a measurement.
{"material": "amorphous SiO₂/largely crystalline HfO₂ with an oxide layer of 50% Dy and 50% Sn", "family": "dipole layers between amorphous silica and largely crystalline hafnia", "design": {"dopant": "Sn", "codopant": "Dy", "share": 50}, "added_cations_1e14_per_cm2": {"Dy": 3.63, "Sn": 3.63}, "method": "Learned potentials made this structure. NEP89 quenched the two films, and PET-MAD relaxed them, and then, with every mass set to 25 u, melted the middle of the stack at 5000 K, held it at 3200 K for 4.5 ps, cooled it to 1400 K in 9 ps and then to 100 K, and relaxed it. r²SCAN in our DFT code at 500 eV (PAW, Γ point, dipole correction) then relaxed it for up to 12 steps, towards 0.12 eV/Å. Atoms tagged 0 stayed where the potentials put them, and those tagged 2 moved as one body. The undoped stacks' and crystalline oxides' values were calculated beforehand in our DFT code, with the same PAW files. A threshold shift is the vacuum step of a blank, which is the same stack with a layer of HfO₂, less this stack's. The learned potential is poor for open 4f shells, so it melted Y in place of Dy, and only the DFT relaxation tells the two apart. There Dy is trivalent, with its 4f electrons held in the core, so their levels are left out of the gap.", "check_against_measurements": "This method missed its check: for six elements, differences between mean shifts were 0.32 V off, where 0.25 was allowed and predicting no change gives 0.44. That supports a large change's direction, and not its size. The other quantities are unchecked. Measured with Dy alone, in other stacks: about −0.25 V from a 1 nm cap, of which an unknown share reached the interface (Van Elshocht et al., Journal of Vacuum Science and Technology B 27, 209, 2009). No measured shift was compared for Sn.", "limits": "There is no silicon channel, gate metal or fixed charge, and the layer was put at the interface by hand. The potentials have no explicit long-range electrostatics. PET-MAD's energies favour large dipoles more than r²SCAN's do, so it probably exaggerates differences between layers. The slab's free faces can set its gap. The melt's height is fixed by an assumed volume for each oxide, which the added thickness mostly repeats.", "note": "This is one small glass. Its step scatters from glass to glass by 0.6 to 1.2 V, depending on the layer, so only the mean of many is a prediction. A state's shares are as our DFT code divides it among the atoms, and another division would give other shares.", "caution": "Some of these results are doubtful; see the notes after them.", "zero_of_the_shifts": "The blank only adds HfO₂ to HfO₂, which should shift nothing, yet its vacuum step lies 0.26 ± 0.05 V from that of the stack with no layer, for an unknown cause. So the zero of these shifts is unsure by about that much, and those from the blank were mostly more negative than the measured ones. This layer's mean shift is negative from the blank and positive from the stack with no layer, so the calculation doesn't show which way it moves a threshold.", "threshold_shift_of_all_cells_V": {"mean": -0.231, "standard_error": 0.069, "cells": 121, "mean_from_the_stack_with_no_layer": 0.03}, "r2SCAN": {"vacuum_step_hafnia_less_silica_eV": -1.571, "slab_gap_eV": 2.626, "highest_filled_state_shares": {"O": 0.94, "Si": 0.01, "Hf": 0.01, "Sn": 0.0, "Dy": 0.04}, "lowest_empty_state_shares": {"O": 0.6, "Si": 0.03, "Hf": 0.04, "Sn": 0.31, "Dy": 0.03}, "threshold_shift_V": 0.026, "largest_force_left_eV_per_angstrom": 0.101, "dopants": {"Dy": {"effective_coordination_number": 4.89, "oxygen_bond_angstrom": 2.239, "share_of_its_oxygens_on_Si": 0.59, "share_of_its_oxygens_on_Hf": 0.32}, "Sn": {"effective_coordination_number": 5.16, "oxygen_bond_angstrom": 2.043, "share_of_its_oxygens_on_Si": 0.26, "share_of_its_oxygens_on_Hf": 0.58}}, "Si_O_Si_bridges": 43, "oxygens_on_one_Si": 10, "O_O_bonds": 0}, "structure_from_the_learned_potentials": {"cell_angstrom": [10.5, 10.5, 29.0], "elements": "O Si Si Si O O O Si O O O O O O O Si O O Si Si O O Si O O Si O O Si O Si O Si O Si O O O Si O O O O O Si Si O O O Si O O O O Si O O Si O O O O O Si O Si O Si Si Si O O O O O Hf O Hf O O Hf Hf Hf Hf Hf O O O Hf O O O O Hf O Hf O O O O O O O O O O O O O Hf O Hf Hf O Hf Hf O O O O Hf Hf O O O Hf O O Hf O Hf Hf Hf O O O Hf O O O O Hf O O Sn O Sn Dy O Dy Dy O O O O Sn Dy O O O O O O O O Sn", "tags": "1110101001101010110001001000111010000111111011110110101010000101001110101111211111112121212222212212122212221221222111112111222111222211221221211111111111111111111111", "positions_angstrom": [[9.358, 6.214, 14.153], [6.694, 9.761, 10.194], [1.936, 8.139, 10.92], [6.634, 8.382, 7.27], [6.146, 1.533, 12.55], [3.826, 2.789, 8.585], [8.183, 9.37, 10.815], [9.465, 2.589, 8.038], [0.504, 2.255, 7.574], [6.5, 0.968, 15.067], [1.354, 4.919, 12.524], [0.215, 10.23, 7.532], [5.489, 9.479, 11.165], [9.564, 5.928, 5.851], [6.738, 0.918, 9.989], [0.152, 10.073, 5.896], [0.132, 2.942, 11.513], [6.814, 3.431, 10.785], [8.408, 1.641, 5.601], [4.251, 2.934, 7.045], [5.741, 6.997, 7.272], [3.908, 9.06, 13.934], [5.97, 5.375, 7.193], [7.142, 5.053, 6.129], [6.72, 6.066, 11.07], [5.689, 0.572, 5.863], [8.088, 7.968, 6.727], [10.138, 7.206, 8.161], [10.402, 1.604, 10.607], [2.118, 7.078, 9.618], [6.168, 4.81, 10.216], [8.391, 1.663, 7.236], [3.717, 3.353, 10.069], [6.766, 9.087, 8.712], [2.854, 0.858, 5.909], [1.548, 0.157, 5.237], [4.211, 0.313, 5.193], [1.145, 1.016, 9.757], [0.466, 6.86, 9.523], [6.758, 4.984, 13.464], [4.557, 4.695, 10.39], [7.249, 7.566, 13.308], [2.192, 3.681, 10.307], [4.683, 4.481, 6.746], [8.7, 7.716, 14.015], [3.623, 7.542, 13.414], [4.842, 6.726, 12.765], [9.283, 2.121, 9.574], [3.076, 2.492, 5.984], [7.257, 1.255, 13.733], [0.159, 5.341, 10.105], [6.43, 4.784, 8.629], [9.671, 8.55, 12.99], [9.149, 4.119, 7.642], [6.394, 6.347, 12.657], [2.651, 0.53, 7.519], [0.273, 8.026, 10.683], [9.586, 7.378, 6.628], [9.504, 0.503, 5.203], [8.792, 3.213, 5.202], [6.974, 1.133, 5.012], [4.46, 2.132, 10.891], [6.045, 9.573, 6.357], [6.118, 1.995, 10.997], [5.433, 1.809, 6.9], [8.686, 4.574, 6.148], [10.065, 0.495, 11.763], [9.001, 9.766, 12.123], [0.974, 4.337, 11.123], [1.196, 0.878, 8.153], [8.4, 2.444, 13.643], [10.424, 8.464, 5.73], [4.473, 10.317, 16.53], [3.078, 2.794, 18.348], [1.31, 2.781, 20.362], [4.972, 6.8, 18.428], [10.153, 1.318, 22.172], [3.17, 4.229, 19.778], [4.956, 7.97, 20.187], [1.361, 7.959, 20.188], [4.77, 1.422, 18.646], [10.066, 4.147, 19.939], [10.205, 9.341, 19.87], [6.643, 9.42, 19.891], [6.653, 5.097, 23.561], [1.401, 8.387, 16.35], [4.904, 9.049, 23.925], [0.419, 0.384, 15.228], [4.904, 7.681, 22.455], [3.27, 5.668, 18.226], [3.149, 3.846, 21.975], [6.653, 6.565, 22.166], [10.156, 3.846, 21.978], [10.152, 5.095, 23.564], [3.151, 1.317, 22.17], [8.206, 1.43, 18.415], [4.9, 3.8, 23.926], [1.406, 9.046, 23.927], [10.259, 2.829, 18.146], [10.152, 6.565, 22.171], [6.934, 8.219, 18.288], [1.405, 3.799, 23.938], [1.402, 0.988, 23.987], [8.403, 0.992, 23.986], [4.857, 0.005, 20.131], [8.399, 6.244, 23.984], [6.66, 3.844, 21.978], [4.904, 0.99, 23.979], [4.859, 2.681, 20.285], [4.904, 2.431, 22.454], [6.66, 9.094, 21.972], [1.45, 1.478, 18.852], [1.402, 7.68, 22.452], [1.402, 6.242, 23.985], [8.404, 7.682, 22.453], [10.164, 9.627, 16.422], [8.501, 2.713, 20.21], [3.078, 6.855, 14.775], [8.274, 4.221, 16.25], [3.013, 0.327, 18.486], [10.153, 10.342, 23.558], [3.1, 9.359, 19.894], [1.374, 0.041, 20.338], [8.441, 0.026, 19.87], [3.155, 6.566, 22.17], [6.655, 10.346, 23.557], [10.155, 9.095, 21.971], [4.924, 5.219, 20.032], [6.629, 4.134, 19.827], [8.437, 8.035, 20.383], [1.402, 2.433, 22.461], [8.405, 2.435, 22.459], [3.152, 10.342, 23.557], [8.408, 3.8, 23.936], [6.587, 2.723, 18.35], [1.348, 5.258, 19.77], [3.152, 5.095, 23.562], [6.657, 1.317, 22.167], [8.362, 5.268, 20.255], [4.905, 6.242, 23.988], [8.406, 9.049, 23.928], [1.477, 6.739, 18.256], [3.152, 9.094, 21.97], [9.972, 8.053, 18.227], [8.4, 4.319, 14.302], [8.068, 10.431, 13.259], [3.398, 8.709, 16.108], [3.864, 0.161, 12.282], [8.509, 0.313, 16.805], [6.548, 9.652, 16.303], [0.541, 1.823, 13.688], [6.71, 5.646, 18.323], [3.1, 8.129, 18.269], [1.14, 5.589, 16.512], [0.008, 3.853, 14.719], [10.192, 4.251, 16.706], [1.144, 6.005, 14.29], [5.071, 7.645, 16.564], [8.646, 8.447, 15.455], [2.323, 7.449, 12.398], [0.074, 0.123, 18.219], [9.846, 5.501, 18.285], [2.612, 9.546, 10.934], [2.417, 1.483, 13.057], [6.465, 0.276, 18.295], [8.34, 6.78, 18.775]]}, "structure_after_r2SCAN": {"cell_angstrom": [10.5, 10.5, 29.0], "elements": "O Si Si Si O O O Si O O O O O O O Si O O Si Si O O Si O O Si O O Si O Si O Si O Si O O O Si O O O O O Si Si O O O Si O O O O Si O O Si O O O O O Si O Si O Si Si Si O O O O O Hf O Hf O O Hf Hf Hf Hf Hf O O O Hf O O O O Hf O Hf O O O O O O O O O O O O O Hf O Hf Hf O Hf Hf O O O O Hf Hf O O O Hf O O Hf O Hf Hf Hf O O O Hf O O O O Hf O O Sn O Sn Dy O Dy Dy O O O O Sn Dy O O O O O O O O Sn", "tags": "1110101001101010110001001000111010000111111011110110101010000101001110101111211111112121212222212212122212221221222111112111222111222211221221211111111111111111111111", "positions_angstrom": [[9.222, 6.225, 14.184], [6.617, 9.76, 10.189], [1.808, 8.09, 10.998], [6.634, 8.382, 7.27], [6.044, 1.518, 12.562], [3.826, 2.789, 8.585], [8.072, 9.354, 10.866], [9.465, 2.589, 8.038], [0.504, 2.255, 7.574], [6.365, 0.927, 15.071], [1.22, 4.87, 12.571], [0.215, 10.23, 7.532], [5.374, 9.488, 11.118], [9.564, 5.928, 5.851], [6.677, 0.919, 10.006], [0.152, 10.073, 5.896], [0.071, 2.899, 11.516], [6.735, 3.425, 10.803], [8.408, 1.641, 5.601], [4.251, 2.934, 7.045], [5.741, 6.997, 7.272], [3.78, 9.045, 13.95], [5.97, 5.375, 7.193], [7.142, 5.053, 6.129], [6.62, 6.072, 11.083], [5.689, 0.572, 5.863], [8.088, 7.968, 6.727], [10.138, 7.206, 8.161], [10.367, 1.561, 10.607], [2.045, 7.059, 9.688], [6.113, 4.806, 10.21], [8.391, 1.663, 7.236], [3.663, 3.352, 10.065], [6.766, 9.087, 8.712], [2.854, 0.858, 5.909], [1.548, 0.157, 5.237], [4.211, 0.313, 5.193], [1.126, 0.993, 9.762], [0.402, 6.82, 9.546], [6.633, 4.988, 13.471], [4.5, 4.7, 10.361], [7.12, 7.57, 13.315], [2.14, 3.671, 10.333], [4.683, 4.481, 6.746], [8.558, 7.724, 14.042], [3.491, 7.519, 13.468], [4.712, 6.71, 12.806], [9.265, 2.095, 9.562], [3.076, 2.492, 5.984], [7.141, 1.249, 13.755], [0.096, 5.296, 10.108], [6.43, 4.784, 8.629], [9.556, 8.552, 13.038], [9.149, 4.119, 7.642], [6.267, 6.348, 12.665], [2.651, 0.53, 7.519], [0.155, 7.953, 10.729], [9.586, 7.378, 6.628], [9.504, 0.503, 5.203], [8.792, 3.213, 5.202], [6.974, 1.133, 5.012], [4.381, 2.131, 10.904], [6.045, 9.573, 6.357], [6.036, 1.986, 11.012], [5.433, 1.809, 6.9], [8.686, 4.574, 6.148], [9.992, 0.463, 11.759], [8.907, 9.766, 12.151], [0.901, 4.3, 11.145], [1.196, 0.878, 8.153], [8.266, 2.453, 13.682], [10.424, 8.464, 5.73], [4.243, 10.336, 16.553], [2.841, 2.825, 18.422], [1.067, 2.825, 20.422], [4.735, 6.822, 18.498], [9.908, 1.377, 22.235], [2.932, 4.259, 19.842], [4.714, 8.018, 20.235], [1.133, 8.005, 20.252], [4.535, 1.453, 18.715], [9.829, 4.171, 19.995], [9.978, 9.371, 19.922], [6.415, 9.458, 19.947], [6.408, 5.156, 23.623], [1.192, 8.407, 16.345], [4.66, 9.108, 23.988], [0.192, 0.436, 15.275], [4.66, 7.74, 22.517], [3.042, 5.686, 18.292], [2.904, 3.906, 22.037], [6.408, 6.624, 22.229], [9.912, 3.905, 22.04], [9.908, 5.154, 23.626], [2.906, 1.376, 22.232], [7.96, 1.456, 18.468], [4.655, 3.859, 23.988], [1.161, 9.105, 23.989], [10.035, 2.837, 18.188], [9.907, 6.624, 22.233], [6.72, 8.244, 18.354], [1.16, 3.858, 24.0], [1.157, 1.047, 24.05], [8.158, 1.051, 24.049], [4.628, 0.049, 20.201], [8.154, 6.303, 24.047], [6.415, 3.903, 22.04], [4.659, 1.049, 24.042], [4.622, 2.735, 20.348], [4.659, 2.49, 22.516], [6.416, 9.153, 22.034], [1.219, 1.498, 18.917], [1.157, 7.739, 22.514], [1.157, 6.301, 24.047], [8.159, 7.742, 22.515], [9.957, 9.655, 16.45], [8.257, 2.749, 20.26], [2.937, 6.86, 14.841], [8.079, 4.266, 16.249], [2.789, 0.35, 18.547], [9.908, 10.402, 23.62], [2.865, 9.393, 19.951], [1.137, 0.088, 20.409], [8.215, 0.057, 19.912], [2.91, 6.625, 22.233], [6.41, 10.405, 23.619], [9.91, 9.154, 22.033], [4.688, 5.262, 20.097], [6.39, 4.168, 19.89], [8.204, 8.071, 20.442], [1.157, 2.492, 22.524], [8.16, 2.494, 22.522], [2.907, 10.401, 23.619], [8.163, 3.859, 23.998], [6.347, 2.757, 18.411], [1.103, 5.298, 19.815], [2.907, 5.154, 23.624], [6.412, 1.376, 22.229], [8.132, 5.309, 20.325], [4.66, 6.302, 24.05], [8.162, 9.108, 23.99], [1.251, 6.76, 18.315], [2.907, 9.153, 22.032], [9.757, 8.051, 18.291], [8.267, 4.33, 14.31], [7.991, 10.454, 13.28], [3.194, 8.718, 16.14], [3.76, 0.148, 12.31], [8.289, 0.285, 16.902], [6.334, 9.662, 16.365], [0.427, 1.847, 13.71], [6.477, 5.676, 18.4], [2.854, 8.156, 18.316], [0.924, 5.612, 16.572], [-0.141, 3.862, 14.779], [9.98, 4.269, 16.754], [1.002, 5.989, 14.329], [4.863, 7.677, 16.646], [8.467, 8.453, 15.481], [2.177, 7.386, 12.472], [-0.1, 0.103, 18.258], [9.59, 5.5, 18.33], [2.464, 9.505, 11.049], [2.295, 1.466, 13.072], [6.222, 0.304, 18.346], [8.114, 6.806, 18.84]]}, "notes_on_the_results": {"known_limit": "Where our DFT code holds a lanthanide's 4f shell in the core, it uses pslibrary's PAW files with an added f projector. That projector was set by agreement with VASP, so a repeat in VASP isn't wholly independent. "}, "run_times": ["melt and quench of 2 cells with the learned potential PET-MAD, 64 runs (166 atoms): 2,540 to 7,335 s each on 4 vCPUs (AMD EPYC, Intel Xeon).", "r²SCAN relaxation in our DFT code, 127 runs (166 atoms): 110 to 2,167 s each on 16 vCPUs (AMD EPYC, Intel Xeon).", "HSE06 single point in our DFT code, 3 runs (166 atoms): 571 to 743 s each on 16 vCPUs (AMD EPYC)."]}